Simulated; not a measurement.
{"material": "amorphous Ge₄₁As₂₅Se₃₄", "nominal_atomic_percent": {"As": 25.0, "Ge": 41.0, "Se": 34.0}, "how_its_cells_were_made": "A learned potential (a NEP) cooled 6 melts of about 100 atoms (starting temperature 1200 K) at 0.7 K/ps, under 0.3 GPa, and another, PET-MAD, annealed them. VASP, in r²SCAN+rVV10 without spin, then relaxed each glass's atoms and volume at 0 K. The melts were cooled under a load, which was chosen to bring six trial glasses near their measured densities. So fast a quench leaves more disorder than a real glass has, and the composition may really crystallise or unmix.", "cells": 6, "density": {"method": "The volume that VASP's r²SCAN+rVV10 gave after the learned potential's quench.", "known_error": "It was about 4% under the measured density in 32 chalcogenide glasses and films.", "g_per_cm3": 4.86}, "thermal_conductivity": {"method": "Calculated by the harmonic theory of Allen and Feldman, in r²SCAN+rVV10 without spin, by our plane-wave PAW DFT code. That relaxed each cell's atoms again at its volume, to 0.003 eV/Å, and found its force constants by perturbation theory, at 300 eV and Γ. They were interpolated to 4×4×4 wavevectors, with the long-ranged forces of the Born charges. Those forces are left out in cells 2 and 5, and the levels there are smeared by 0.05 eV. A mode's diffusivity sums its couplings to the others by the heat flux, and we gave that sum's delta function a Gaussian's standard deviation of 0.43 to 0.48 meV, which is four spacings of the lower half of the modes. The modes have Bose–Einstein statistics, and the structure is frozen at every temperature. Anharmonicity, the long free paths of sound waves, any electrons' heat and a film's interfaces are left out.", "known_error": "It usually reads low, and it failed its check on changes. For about 35 chalcogenide glasses and films at room temperature, it gave a median of about 0.75 of the measured value, and 0.6 to 1.15 for eight in ten. Most bulk selenides read about 0.7, as did Ge₂Sb₂Te₅, the best-measured film, while one laboratory's films and two Te-rich glasses mostly read high. It followed the changes among bulk Ge–Ga–Se glasses, but among like tellurides it did worse than assuming none. Other temperatures are unchecked, and many such glasses soften or crystallise below 600 K.", "numerical_tests": "In tests on about ten chalcogenide cells, another k-point moved the value at 300 K by up to 4%, and the recommended 500 eV by about 1% at most. Leaving out the Born charges' forces lowered it by 2 to 6%. VASP's force constants, with our own sum, gave 7% more in one cell. Twice the atoms moved GeSe₂'s by −1 ± 3%.", "at_300_k_w_per_m_k": 0.206, "its_standard_error_over_the_cells": 0.005, "by_cell_at_300_k_w_per_m_k": {"1": 0.185, "2": 0.212, "3": 0.216, "4": 0.213, "5": 0.211, "6": 0.2}, "thermal_diffusivity_at_300_k_mm2_per_s": 0.136, "by_temperature_w_per_m_k": {"100 K": 0.181, "150 K": 0.196, "200 K": 0.202, "250 K": 0.205, "300 K": 0.206, "400 K": 0.208, "500 K": 0.209, "600 K": 0.209}, "notes_on_the_results": {"cautions": ["Cell 5: Its response to a field was very uneven, or off by over 10% by the program's estimate, so it was run again without the field."]}}, "minimum_thermal_conductivity": {"method": "Cahill and Pohl's formula, for comparison, with the speeds of sound from Voigt's averages of VASP's r²SCAN+rVV10 elastic constants. For those a learned potential proposed how the ions follow a strain.", "known_error": "It reads high. For about 35 chalcogenides, the value at 300 K was a median 1.3 times the measured one, and 1.1 to 2.1 for eight in ten. Such cells' Young's moduli average about 14% under the measured ones, so the speeds are probably a little low.", "longitudinal_and_transverse_speeds_km_per_s": [3.07, 1.71], "at_300_k_w_per_m_k": 0.4, "at_high_temperature_w_per_m_k": 0.41}, "thermodynamics": {"method": "Our harmonic sums over the same r²SCAN+rVV10 modes of our DFT code, at constant volume.", "known_error": "They weren't checked against measurements. They leave out anharmonicity, expansion, the glass transition and the configurational entropy.", "heat_capacity_j_per_g_k": {"100 K": 0.224, "150 K": 0.271, "200 K": 0.294, "250 K": 0.306, "300 K": 0.314, "400 K": 0.321, "500 K": 0.324, "600 K": 0.326}, "vibrational_entropy_at_300_k_j_per_k_and_mole_of_atoms": 38.3, "zero_point_energy_mev_per_atom": 28.0}, "vibrations": {"method": "Our sums over the same harmonic r²SCAN+rVV10 modes and Allen–Feldman diffusivities of our DFT code, with the cells pooled. A participation ratio is 1 where all atoms share a mode's energy equally.", "known_error": "They weren't checked against measurements. In four cells of various glasses, VASP's wavenumbers agreed within about 5 cm⁻¹ (root mean square). So small a cell describes the lowest band poorly, and overstates a localised mode's participation ratio.", "columns": ["per cent of the modes", "their mean diffusivity in mm²/s", "per cent of the conductivity at 300 K", "their mean participation ratio at Γ", "per cent of the infrared intensity at Γ, by the Born charges of cells 1, 3, 4 and 6"], "by_wavenumber_per_cm": {"0 to 20": [0.8, 0.988, 5.9, 0.24, 0.1], "20 to 40": [5.1, 0.403, 16.0, 0.44, 2.0], "40 to 60": [8.8, 0.287, 19.6, 0.46, 3.4], "60 to 80": [10.9, 0.224, 18.9, 0.47, 4.2], "80 to 100": [10.8, 0.173, 14.4, 0.5, 5.9], "100 to 120": [8.5, 0.134, 8.7, 0.44, 5.3], "120 to 140": [5.5, 0.088, 3.6, 0.34, 4.7], "140 to 160": [3.9, 0.067, 2.0, 0.24, 5.6], "160 to 180": [5.8, 0.055, 2.4, 0.23, 8.5], "180 to 200": [5.9, 0.043, 1.8, 0.22, 9.4], "200 to 220": [6.4, 0.033, 1.5, 0.2, 9.3], "220 to 240": [8.0, 0.032, 1.8, 0.19, 11.6], "240 to 260": [9.0, 0.033, 2.0, 0.2, 14.4], "260 to 280": [6.4, 0.024, 1.0, 0.15, 9.3], "280 to 300": [3.7, 0.013, 0.3, 0.08, 5.4], "300 to 320": [0.3, 0.001, 0.0, 0.03, 0.8]}}, "dielectric_response": {"method": "Perturbation theory in r²SCAN+rVV10 by our DFT code, on one shifted k-point, with the ions' part from the harmonic modes at Γ. One soft mode can dominate that part in a cell, so these are medians over cells 1, 3, 4 and 6.", "known_error": "These weren't checked against measurements, and defect levels in a quenched cell's gap can inflate them. In 99 chalcogenide cells the electronic constant was a median 6% above that of a method in VASP, and the static one 9%. In cells 1, 3, 4 and 6, the program warned that the k-points may be too few for this response.", "electronic_dielectric_constant": 13.1, "static_dielectric_constant": 20.1, "mean_born_charges_e": {"As": -0.38, "Ge": 1.83, "Se": -1.89}}, "run_times": ["r²SCAN+rVV10 relaxation, perturbation theory with a field and Allen–Feldman sums in our DFT code, 5 runs (97 to 103 atoms): 834 to 1,115 s each on 16 vCPUs (AMD EPYC).", "r²SCAN+rVV10 relaxation, perturbation theory and Allen–Feldman sums in our DFT code, 2 runs (97 to 103 atoms): 602 to 653 s each on 16 vCPUs (AMD EPYC)."]}